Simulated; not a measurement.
{"formula": "Ca3YRhO6", "space_group": "R-3c", "property": "band gap under pressure", "method": {"name": "r²SCAN, from cells of slightly less and more volume with the shape and atoms relaxed, at 0 K", "program": "dft", "known_error": "In our tests of r²SCAN on nine mostly stiff crystals without moments, the gap's dE/d ln V was on average 1.0 eV from the measured one and its dE/dP 7 meV per GPa, though a soft crystal's error per GPa can be many times that."}, "notes": ["The remaining notes are on the crystal's structure and ground state.", "In our tests on compounds of Rh, Ir, Pd, Pt or Au with oxygen or a halogen, the gap in r²SCAN was typically 30 to 50% narrower than HSE06's, which may itself be too wide."], "structure": {"cell": {"a": 9.339, "c": 11.086}, "sites": [["Ca", "18e", 0.3682, 0, 0.25], ["Y", "6a", 0, 0, 0.25], ["Rh", "6b", 0, 0, 0], ["O", "36f", 0.0281, 0.1894, 0.3892]], "relaxed_in": "r²SCAN", "starting_structure": "a guess, made by putting other elements into a known structure and scaling its cell"}, "values": {"gap_slope_with_pressure_meV_per_GPa": 12.8, "gap_slope_with_log_volume_eV": -1.59, "least_direct_gap_slope_with_log_volume_eV": -1.79, "hydrostatic_bulk_modulus_GPa": 125}, "ground_state": {"method": "r²SCAN", "program": "dft", "energy_above_hull_meV_per_atom": 37, "band_gap_eV": 2.61, "magnetic_order": "none"}, "notes_on_the_results": {"notes": ["With 2% less and more volume (steps of 0.02 in ln V), and the shape and atoms relaxed, the pressure changes by +2.60 and −2.38 GPa, which is a bulk modulus of 125 GPa. Each 1% of volume changes a by 0.40% and c by 0.20%.", "The r²SCAN gap changes by +32 meV when squeezed and by −32 meV when stretched, so dE/d ln V is −1.59 eV and dE/dP is 12.8 meV per GPa.", "The least direct gap changes by +36 meV when squeezed and by −36 meV when stretched, so its dE/d ln V is −1.79 eV and its dE/dP is 14.4 meV per GPa."]}, "run_times": {"this_property": ["r²SCAN relaxation in a fixed cell, 5 runs (22 atoms, 128 k-points): from 9 s (2 steps) to 17 s (4 steps) on 16 vCPUs (AMD EPYC), summing to 62 s.", "r²SCAN single point with band energies, 3 runs (22 atoms, 32 k-points, bands at 26 k-points): 9 to 16 s each on 4 vCPUs (AMD EPYC), summing to 39 s.", "Together these used 19 vCPU-minutes."]}}